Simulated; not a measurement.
{"formula": "RbLi2InCl6", "space_group": "R-3", "property": "spin–orbit splittings at the band edges", "method": {"name": "r²SCAN with spin–orbit coupling", "program": "dft", "known_error": "In our tests on 11 semiconductors with no atom heavier than tellurium, r²SCAN's split-off energies were typically 5% under the measured ones (in Carrier and Wei, arXiv:cond-mat/0403409), while its gaps are usually too narrow, and its spin splittings have had only one test against measurement (Sakano et al., arXiv:1205.3005)."}, "notes": ["The bands, and so the gap, were made self-consistent with spin–orbit coupling, with no atom moved.", "The crystal has an inversion, which with time reversal keeps every level twofold, so no band's spins are split.", "Coordinates of k are in the reciprocal axes of the conventional cell.", "The remaining notes are on the crystal's structure and ground state.", "The gap of a halide in r²SCAN+rVV10 is typically 25 to 35% too narrow, by our tests."], "values": {"r²SCAN_gap_without_the_coupling_eV": 4.67, "r²SCAN_gap_with_the_coupling_eV": 4.66, "valence_top_at": "near k = (0.22, −0.11, 0.5)", "conduction_bottom_at": "Γ", "valence_spin_splitting_meV": 0, "valence_spin_splitting_coefficient_α_eV_Å": 0, "conduction_spin_splitting_meV": 0, "conduction_spin_splitting_coefficient_α_eV_Å": 0}, "structure": {"cell": {"a": 6.374, "c": 23.213}, "sites": [["Rb", "3a", 0, 0, 0], ["Li", "6c", 0, 0, 0.1706], ["In", "3b", 0, 0, 0.5], ["Cl", "18f", 0.0017, 0.329, 0.4392]], "relaxed_in": "r²SCAN+rVV10", "starting_structure": "a calculated one from the Alexandria database"}, "ground_state": {"method": "r²SCAN+rVV10", "program": "dft", "energy_above_hull_meV_per_atom": 15, "magnetic_order": "none"}, "notes_on_the_results": {"notes": ["Without the coupling, neither edge is a threefold level that lies clear of the other bands, so no split-off energy is given."]}, "run_times": {"this_property": ["r²SCAN single point, 2 runs (10 atoms): 5 s (36 k-points) and 18 s (196 k-points) on 4 vCPUs.", "r²SCAN single point with band energies, 2 runs (10 atoms, 36 k-points): 6 s (bands at 18 k-points) and 8 s (bands at 51 k-points) on 4 vCPUs (AMD EPYC).", "r²SCAN+SOC single point with band energies (10 atoms, 36 k-points, with a search for the band edges over many further k-points): 11 s on 16 vCPUs (Intel Xeon).", "Together these used 5.4 vCPU-minutes."]}}